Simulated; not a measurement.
{"formula": "ZrCl4", "space_group": "P2/c", "property": "relaxed structure and ground state", "method": {"name": "SCAN", "program": "VASP 6.6.1", "in_general": "The crystal is relaxed with density functional theory in VASP, a plane-wave PAW code, using SCAN, a meta-GGA functional, with spin. DFT starts from a learned potential's guess (PET-MAD or PET-OMat) where that lies near the starting structure, and from the starting structure too where the guess goes far. A few collinear magnetic orders are tried wherever a moment survives, and the relaxation keeps the starting symmetry unless such an order lowers it. All this is at 0 K, for perfectly ordered crystals, without zero-point energy, spin–orbit coupling, a Hubbard U or long-range dispersion forces. VASP gives the energies, forces and stresses, and our own optimiser moves the atoms and the cell, with the stress corrected for the finite cutoff.", "caveats": ["A structure of 1931 has it as cubic. This is the accepted monoclinic one, with chains of octahedra."]}, "structure": {"cell": {"a": 6.426, "b": 7.464, "c": 6.272, "beta": 108.42}, "sites": [["Zr", "2e", 0, 0.1641, 0.25], ["Cl", "4g", 0.2238, 0.1084, 0.9942], ["Cl", "4g", 0.2547, 0.3621, 0.4759]], "relaxed_in": "SCAN", "starting_structure": "a measured one from the Crystallography Open Database", "before_relaxation": {"space_group": "P2/c", "cell": {"a": 6.361, "b": 7.407, "c": 6.256, "beta": 109.3}, "sites": [["Zr", "2e", 0, 0.1641, 0.25], ["Cl", "4g", 0.2263, 0.1076, 0.9978], ["Cl", "4g", 0.2552, 0.3629, 0.4795]]}}, "values": {"volume_Å3_per_atom": 28.54, "density_g_per_cm3": 2.71, "formation_energy_eV_per_atom": -2.119, "band_gap_eV": 4.02, "least_direct_gap_eV": 4.04, "magnetic_order": "none"}, "measured": ["Measured at an unlisted temperature: a = 6.361 Å, b = 7.407 Å, c = 6.256 Å and β = 109.30° (Krebs, Zeitschrift für anorganische und allgemeine Chemie 378, 263, 1970; COD 1537550). The relaxed volume is 2.6% larger. In the measured cell, the relaxed fractional coordinates put every atom within 0.03 Å of its measured place."], "notes_on_the_results": {"notes": ["Relaxed ZrCl₄: space group P2/c, 10 atoms in the primitive cell, 28.54 Å³ per atom, 2.71 g/cm³", "Neighbours: Zr has 6 Cl (2 at 2.32, 2 at 2.50 and 2 at 2.68 Å) [ZrCl₆ octahedron, uneven bonds, angles 80 to 101°]. Cl1 has 2 Zr at 2.50 and 2.68 Å (100° apart). Cl2 has 1 Zr at 2.32 Å. The shortest Zr–Zr distance is 3.98 Å.", "The strongest bonds, judged by their lengths, form chains, and the shortest contact between those is Cl–Cl at 3.70 Å.", "Formation energy: −2.119 eV per atom, from ω-Zr (space group P6/mmm; SCAN puts this form 15 meV per atom lower than hcp Zr) and Cl₂ molecules.", "Magnetism: no moments survive from a start with parallel spins.", "Band gap (SCAN): 4.02 eV, indirect, from Γ to a point near k = (0.31, 0, −0.48). The least direct gap is 4.04 eV, at a point near k = (0.35, 0, −0.44). Here k is in the reciprocal axes of the conventional cell."]}, "run_times": {"this_calculation": ["VASP, SCAN single point (10 atoms, 16 k-points, spin-polarised, light settings): 34 min on 4 vCPUs (Intel Xeon).", "The learned potential PET-OMat, finite-difference Hessian to precondition DFT's relaxation, 2 runs (10 atoms): 10 to 12 s each on 4 vCPUs (AMD EPYC).", "VASP, SCAN relaxation (10 atoms, 16 k-points, 10 steps): 12 min on 4 vCPUs (Intel Xeon).", "VASP, SCAN relaxation (10 atoms, 72 k-points, 12 steps): 16 min on 16 vCPUs (AMD EPYC).", "VASP, SCAN single point with band energies (10 atoms, 36 k-points, bands at 162 k-points): 5.5 min on 16 vCPUs (Intel Xeon).", "Together these used 8.9 vCPU-hours."]}}